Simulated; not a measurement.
{"material": "Pnma PtSi(100) on P-62m TaN(10-11)", "family": "joints between two conductors", "design": {"substrate": "TaN", "film": "PtSi", "fit": 1}, "method": "One abrupt interface between two stoichiometric slabs in vacuum, at 0 K, with the film strained to the substrate. Indices are on the axes of each space group's standard setting. Each crystal was relaxed beforehand in r²SCAN+rVV10 in VASP. The learned potential PET-MAD ranked its faces and endings, and with D3 chose the arrangement, and but for magnetic metals and some other magnets set the film's thinning and inner displacements and each slab's far face, which DFT holds as they are. r²SCAN+rVV10 in our DFT code (PAW, 480 eV, dipole correction) relaxed up to 6 Å on each side of the interface, and the same atoms of each slab alone, for up to three pairs of endings. The values are those of the pair with the highest work of separation less the cost of its two cuts, which is the potential's less what the bare slabs gain in DFT.", "check_against_measurements": {"summary": "The works were compared with published values for 30 pairs. The 6 pairs of solid elements, whose values rest on estimated surface energies, were 0.27 J/m² off (root mean square), but the 24 of a metal on a carbide, nitride or boride, mostly measured as liquid drops and then raised by 28% (the median by which the solid metals' calculated surface energies exceed their liquids' measured surface tensions), were 1.3 J/m² too high on average, and their differences hardly beat predicting none (1.15 against 1.26 J/m²). The work functions of 41 faces, nearly all of elements, were 0.31 eV off, and 0.11 eV too low on average. Works between other compounds, and the distance, are unchecked. About a fifth of the library was added after this comparison: most of its magnets, ordered alloys and semimetals, every crystal of over 24 atoms, and those with Pr, Nd or a noble gas.", "properties": {"work of separation": {"bar": "missed, with an error in a change of 1.18 J/m², against a bar of 0.45 and 1.44 for predicting no change", "least_change_taken_as_resolved": "1.45 J/m²"}, "contact potential": {"bar": "missed, with an error in a change of 0.41 eV, against a bar of 0.30 and 0.82 for predicting no change", "least_change_taken_as_resolved": "0.45 eV"}}}, "warnings": ["Nothing tests how far the two crystals would react in time, or whether this interface could be grown. Other faces, endings or oxygen contents can give very different values."], "substrate": {"formula": "TaN", "space_group": "P-62m", "lattice_lengths_A": [5.193, 5.193, 2.905], "face": "(10-11)", "cells_in_the_ending": 1, "outer_planes_before_relaxing": "N, Ta at 0.6 Å, TaN at 1.0 Å, Ta at 1.4 Å", "on_the_relaxed_bare_face": "each element's outermost atom lies at a depth of 0.0 Å for N and 0.6 Å for Ta", "bare_work_function_eV": 4.1}, "film": {"formula": "PtSi", "space_group": "Pnma", "lattice_lengths_A": [5.611, 3.606, 5.932], "face": "(100)", "cells_in_the_ending": 1, "outer_planes_before_relaxing": "Si, Pt₂ at 1.0 Å, Si at 2.0 Å, Si at 2.8 Å", "on_the_relaxed_bare_face": "each element's outermost atom lies at a depth of 0.0 Å for Si and 0.9 Å for Pt", "note": "The lattice lengths are the unstrained crystal's, and the bare levels the strained film's.", "bare_work_function_eV": 5.08}, "fit": "4 cells of PtSi(100) on 3 of TaN(10-11), with [001] along [11-2-3], in 83.4 Å² and 170 atoms; the film is strained by +2.1% and −4.5% in the plane and +1.3% along its normal", "values": {"work_of_separation_J_per_m2": 2.6, "shortest_distance_across_A": 1.73, "contact_potential_eV": 0.98}, "standard_errors": {}, "definitions": {"work_of_separation_J_per_m2": "The energy to part the interface into two relaxed slabs, with the film still strained.", "shortest_distance_across_A": "The shortest distance between an atom of the substrate and one of the film.", "contact_potential_eV": "The film's work function less the substrate's, on the bare faces that join."}, "search": ["the learned potential PET-MAD, with D3's dispersion, relaxed 32 placings, and has a work of separation of 2.63 J/m² for this one", "TaN ends, before relaxing and in one cell of its face, in N, Ta at 0.6 Å, TaN at 1.0 Å, Ta at 1.4 Å", "PtSi ends, before relaxing and in one cell of its face, in Si, Pt₂ at 1.0 Å, Si at 2.0 Å, Si at 2.8 Å"], "other_endings": [], "bonding": "shortest distance across 1.73 Å (Si–N, the film's atom first); contacts within 1.17 times their covalent radii and 0.7 Å of both atoms' shortest: Si–N 3.6 per nm² at 1.73–1.91 Å, Si–Ta 6.0 per nm² at 2.56–2.84 Å, Pt–Ta 8.4 per nm² at 2.74–3.57 Å", "structure": {"cell_A": [[-2.596, 5.354, 0.0], [-12.982, -5.354, 0.0], [0.0, 0.0, 40.32]], "symbols": "N Ta Ta N Ta N N Ta Ta N Ta N N Ta Ta N Ta N N Ta Ta N Ta N N Ta Ta N Ta N N Ta Ta N Ta N N Ta Ta N Ta N N Ta Ta N Ta N N Ta Ta N Ta N N Ta Ta N Ta N N Ta Ta N Ta N N Ta Ta N Ta N N Ta Ta N Ta N N Ta Ta N Ta N N Ta Ta N Ta N Si Pt Pt Si Si Pt Pt Si Si Pt Pt Si Si Pt Pt Si Si Pt Pt Si Si Pt Pt Si Si Pt Pt Si Si Pt Pt Si Si Pt Pt Si Si Pt Pt Si Si Pt Pt Si Si Pt Pt Si Si Pt Pt Si Si Pt Pt Si Si Pt Pt Si Si Pt Pt Si Si Pt Pt Si Si Pt Pt Si Si Pt Pt Si Si Pt Pt Si", "substrate_atoms": 90, "positions_from_the_learned_potential_A": [[-1.62, -0.64, 7.17], [-5.15, 3.07, 7.77], [-7.79, 0.84, 8.05], [-9.79, 1.02, 7.96], [-5.17, -0.99, 8.43], [-6.8, 2.4, 8.97], [-4.18, 3.25, 9.54], [-5.2, 1.42, 10.07], [-2.61, -0.6, 10.46], [-4.63, -0.63, 10.47], [-7.79, 2.68, 10.87], [-6.77, 0.85, 11.43], [-9.37, 1.68, 11.97], [-5.19, -0.15, 12.52], [-5.19, 3.15, 12.92], [-7.23, 3.15, 12.92], [-7.79, 1.11, 13.33], [-4.19, 4.63, 13.86], [-9.37, 0.1, 14.43], [-5.2, -1.71, 14.97], [-5.21, 1.58, 15.38], [-7.23, 1.59, 15.35], [-2.59, -0.45, 15.77], [-4.19, 3.06, 16.32], [-4.22, -1.4, 16.88], [-7.78, 2.04, 17.35], [-10.5, 0.02, 17.88], [-1.99, 0.01, 17.78], [-5.24, 3.38, 18.17], [-9.24, 1.46, 18.78], [-12.01, -0.64, 7.17], [-12.94, -2.28, 7.77], [-2.6, 0.84, 8.05], [-4.59, 1.02, 7.96], [-2.57, 4.36, 8.43], [-1.61, 2.4, 8.97], [-11.97, -2.11, 9.54], [-12.98, -3.94, 10.07], [-12.99, -0.6, 10.46], [-15.02, -0.63, 10.47], [-2.59, 2.68, 10.87], [-1.58, 0.85, 11.43], [-4.18, 1.68, 11.97], [-2.6, 5.2, 12.52], [-12.98, -2.2, 12.92], [-2.04, 3.15, 12.92], [-2.6, 1.11, 13.33], [-11.96, -0.73, 13.84], [-4.19, 0.12, 14.42], [-2.61, 3.62, 14.96], [-12.99, -3.77, 15.34], [-2.02, 1.59, 15.38], [-12.98, -0.49, 15.7], [-11.95, -2.33, 16.24], [-14.61, -1.43, 16.85], [-2.59, 2.02, 17.44], [-5.27, 0.03, 17.87], [-12.47, -0.04, 17.65], [-12.91, -2.06, 18.09], [-4.28, 1.6, 18.59], [-6.82, -0.64, 7.17], [-7.75, -2.28, 7.77], [-12.99, 0.84, 8.05], [-12.38, -4.34, 7.96], [-10.36, -0.99, 8.43], [-9.4, -2.96, 8.97], [-6.78, -2.11, 9.54], [-10.39, 1.42, 10.07], [-7.8, -0.6, 10.46], [-9.83, -0.63, 10.47], [-10.38, -2.67, 10.87], [-11.97, 0.85, 11.43], [-11.97, -3.67, 11.97], [-10.39, -0.15, 12.52], [-7.79, -2.2, 12.92], [-9.83, -2.2, 12.92], [-10.39, -4.24, 13.32], [-6.79, -0.73, 13.88], [-14.58, 0.11, 14.4], [-10.37, -1.73, 14.97], [-10.38, 1.58, 15.38], [-9.81, -3.78, 15.34], [-7.82, -0.48, 15.81], [-6.79, -2.28, 16.34], [-9.41, -1.48, 16.94], [-10.36, -3.41, 17.39], [-2.59, 5.32, 18.05], [-7.3, -0.04, 17.86], [-7.79, -2.21, 18.25], [-11.94, -3.8, 18.59], [-3.62, 3.28, 33.15], [-5.78, 3.83, 32.28], [-2.68, 1.31, 32.16], [-4.8, 1.82, 31.28], [-1.79, -0.2, 30.47], [-5.42, 3.23, 29.39], [-2.86, 1.81, 29.3], [-3.92, -0.12, 28.42], [-3.62, 3.27, 27.55], [-5.82, 3.83, 26.57], [-2.53, 1.24, 26.51], [-4.73, 1.81, 25.54], [-1.81, -0.2, 24.72], [-5.49, 3.27, 23.73], [-2.94, 1.84, 23.81], [-3.93, -0.1, 22.61], [-3.59, 3.29, 22.0], [-5.66, 3.75, 20.86], [-2.43, 1.3, 21.1], [-4.59, 1.63, 20.28], [-6.87, 1.94, 33.15], [-9.03, 2.49, 32.28], [-5.92, -0.03, 32.16], [-8.05, 0.48, 31.28], [-5.03, -1.54, 30.47], [-8.67, 1.89, 29.39], [-6.1, 0.47, 29.3], [-7.17, -1.46, 28.42], [-6.87, 1.93, 27.55], [-9.07, 2.5, 26.57], [-5.78, -0.1, 26.51], [-7.98, 0.47, 25.54], [-5.08, -1.5, 24.69], [-8.66, 1.9, 23.73], [-6.11, 0.5, 23.59], [-7.19, -1.43, 22.72], [-6.95, 1.94, 21.74], [-9.16, 2.52, 20.92], [-5.98, -0.11, 20.76], [-7.98, 0.41, 19.53], [-10.11, 0.6, 33.15], [-12.27, 1.15, 32.28], [-9.17, -1.37, 32.16], [-11.29, -0.86, 31.28], [-8.28, -2.88, 30.47], [-11.91, 0.55, 29.39], [-9.35, -0.87, 29.3], [-10.41, -2.8, 28.42], [-10.11, 0.59, 27.55], [-12.31, 1.16, 26.57], [-9.02, -1.44, 26.51], [-11.22, -0.87, 25.54], [-8.28, -2.85, 24.68], [-11.94, 0.6, 23.73], [-9.4, -0.87, 23.62], [-10.47, -2.75, 22.52], [-10.05, 0.55, 21.85], [-12.1, 1.16, 20.83], [-8.99, -1.39, 20.68], [-11.27, -1.02, 20.07], [-13.36, -0.73, 33.15], [-2.54, 5.17, 32.28], [-12.41, -2.71, 32.16], [-1.56, 3.16, 31.28], [-11.52, -4.22, 30.47], [-15.16, -0.78, 29.39], [-12.59, -2.21, 29.3], [-0.68, 1.22, 28.42], [-13.36, -0.75, 27.55], [-2.58, 5.17, 26.57], [-12.27, -2.77, 26.51], [-14.47, -2.21, 25.54], [-11.5, -4.15, 24.69], [-15.16, -0.72, 23.77], [-12.58, -2.14, 23.69], [-0.68, 1.28, 22.84], [-13.39, -0.61, 21.81], [-2.64, 5.15, 20.95], [-12.66, -2.7, 20.89], [-1.84, 3.23, 19.81]], "relaxed_positions_A": [[-1.62, -0.64, 7.17], [-5.15, 3.07, 7.77], [-7.79, 0.84, 8.05], [-9.79, 1.02, 7.96], [-5.17, -0.99, 8.43], [-6.8, 2.4, 8.97], [-4.18, 3.25, 9.54], [-5.2, 1.42, 10.07], [-2.61, -0.6, 10.46], [-4.63, -0.63, 10.47], [-7.79, 2.68, 10.87], [-6.77, 0.85, 11.43], [-9.37, 1.68, 11.97], [-5.19, -0.15, 12.52], [-5.19, 3.15, 12.92], [-7.23, 3.15, 12.92], [-7.8, 1.1, 13.33], [-4.18, 4.64, 13.86], [-9.37, 0.1, 14.42], [-5.21, -1.71, 14.97], [-5.21, 1.59, 15.36], [-7.25, 1.58, 15.35], [-2.59, -0.45, 15.76], [-4.18, 3.07, 16.31], [-4.22, -1.41, 16.86], [-7.77, 2.05, 17.34], [-10.45, 0.03, 17.83], [-2.03, 0.02, 17.77], [-5.24, 3.38, 18.16], [-9.26, 1.48, 18.69], [-12.01, -0.64, 7.17], [-12.94, -2.28, 7.77], [-2.6, 0.84, 8.05], [-4.59, 1.02, 7.96], [-2.57, 4.36, 8.43], [-1.61, 2.4, 8.97], [-11.97, -2.11, 9.54], [-12.98, -3.94, 10.07], [-12.99, -0.6, 10.46], [-15.02, -0.63, 10.47], [-2.59, 2.68, 10.87], [-1.58, 0.85, 11.43], [-4.18, 1.68, 11.97], [-2.6, 5.2, 12.52], [-12.98, -2.2, 12.92], [-2.04, 3.15, 12.92], [-2.6, 1.11, 13.32], [-11.95, -0.73, 13.86], [-4.19, 0.11, 14.4], [-2.61, 3.63, 14.96], [-12.98, -3.78, 15.34], [-2.04, 1.59, 15.35], [-12.98, -0.49, 15.72], [-11.93, -2.32, 16.26], [-14.58, -1.45, 16.81], [-2.59, 2.03, 17.41], [-5.28, 0.01, 17.89], [-12.47, -0.05, 17.68], [-12.9, -2.08, 18.13], [-4.28, 1.62, 18.56], [-6.82, -0.64, 7.17], [-7.75, -2.28, 7.77], [-12.99, 0.84, 8.05], [-12.38, -4.34, 7.96], [-10.36, -0.99, 8.43], [-9.4, -2.96, 8.97], [-6.78, -2.11, 9.54], [-10.39, 1.42, 10.07], [-7.8, -0.6, 10.46], [-9.83, -0.63, 10.47], [-10.38, -2.67, 10.87], [-11.97, 0.85, 11.43], [-11.97, -3.67, 11.97], [-10.39, -0.15, 12.52], [-7.79, -2.2, 12.92], [-9.83, -2.2, 12.92], [-10.38, -4.25, 13.32], [-6.78, -0.72, 13.89], [-14.57, 0.1, 14.39], [-10.37, -1.75, 14.98], [-10.38, 1.59, 15.36], [-9.81, -3.79, 15.34], [-7.81, -0.49, 15.82], [-6.79, -2.28, 16.33], [-9.4, -1.51, 16.94], [-10.4, -3.44, 17.41], [-2.6, 5.34, 17.91], [-7.3, -0.05, 17.85], [-7.76, -2.17, 18.33], [-11.94, -3.82, 18.61], [-3.57, 3.37, 33.17], [-5.73, 3.92, 32.29], [-2.62, 1.4, 32.17], [-4.75, 1.91, 31.3], [-1.74, -0.11, 30.49], [-5.37, 3.32, 29.4], [-2.8, 1.9, 29.32], [-3.87, -0.03, 28.44], [-3.57, 3.36, 27.56], [-5.77, 3.93, 26.59], [-2.48, 1.33, 26.53], [-4.68, 1.9, 25.55], [-1.77, -0.12, 24.74], [-5.47, 3.36, 23.76], [-2.88, 1.92, 23.84], [-3.87, 0.01, 22.62], [-3.5, 3.46, 22.02], [-5.58, 3.84, 20.89], [-2.38, 1.48, 21.13], [-4.52, 1.73, 20.26], [-6.81, 2.03, 33.17], [-8.97, 2.59, 32.29], [-5.87, 0.06, 32.17], [-8.0, 0.57, 31.3], [-4.98, -1.45, 30.49], [-8.61, 1.99, 29.4], [-6.05, 0.56, 29.32], [-7.12, -1.37, 28.44], [-6.81, 2.02, 27.56], [-9.01, 2.59, 26.59], [-5.73, -0.01, 26.53], [-7.92, 0.56, 25.55], [-5.04, -1.43, 24.72], [-8.67, 1.98, 23.78], [-6.08, 0.58, 23.65], [-7.18, -1.33, 22.72], [-6.84, 2.03, 21.77], [-9.04, 2.61, 20.96], [-5.87, -0.03, 20.8], [-7.89, 0.57, 19.56], [-10.06, 0.7, 33.17], [-12.22, 1.25, 32.29], [-9.12, -1.28, 32.17], [-11.24, -0.76, 31.3], [-8.23, -2.79, 30.49], [-11.86, 0.65, 29.4], [-9.3, -0.78, 29.32], [-10.36, -2.7, 28.44], [-10.06, 0.68, 27.56], [-12.26, 1.25, 26.59], [-8.97, -1.34, 26.53], [-11.17, -0.78, 25.55], [-8.27, -2.79, 24.71], [-11.95, 0.69, 23.73], [-9.4, -0.8, 23.66], [-10.41, -2.66, 22.44], [-9.97, 0.66, 21.87], [-11.95, 1.26, 20.76], [-8.87, -1.3, 20.68], [-11.16, -0.98, 20.08], [-13.3, -0.64, 33.17], [-2.48, 5.26, 32.29], [-12.36, -2.62, 32.17], [-1.5, 3.25, 31.3], [-11.47, -4.13, 30.49], [-15.1, -0.69, 29.4], [-12.54, -2.12, 29.32], [-0.62, 1.31, 28.44], [-13.3, -0.65, 27.56], [-2.52, 5.26, 26.59], [-12.22, -2.68, 26.53], [-14.41, -2.12, 25.55], [-11.47, -4.07, 24.71], [-15.13, -0.64, 23.8], [-12.49, -2.06, 23.72], [-0.62, 1.39, 22.83], [-13.36, -0.4, 21.8], [-2.6, 5.31, 20.91], [-12.69, -2.5, 20.95], [-1.9, 3.35, 19.76]], "largest_force_eV_per_A": 0.018}, "run_times": ["structure search with the learned potential PET-MAD and D3 (170 atoms): 239 s on 16 vCPUs (AMD EPYC).", "r²SCAN+rVV10 relaxation of a slab in our DFT code, 3 runs (80 to 170 atoms): 165 to 1,267 s each on 16 vCPUs (AMD EPYC).", "r²SCAN+rVV10 single point of a slab in our DFT code, 3 runs (80 to 170 atoms): 76 to 319 s each on 16 vCPUs (AMD EPYC, Intel Xeon)."]}